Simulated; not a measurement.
{"formula": "Pd9PtZn2", "space_group": "P4/mmm", "property": "orbital make-up of the electronic states", "method": {"name": "r²SCAN, with Löwdin's projections of the states", "program": "our DFT code", "known_error": "In our tests on 61 crystals, our DFT code and VASP agreed within 0.05 eV on a centre and 1 point on a share nine times in ten, but another choice of orbitals often changes a share by 10 to 60% of itself, and typically moves a centre by 0.1 eV, or by 0.3 for an early metal's d and 0.7 for a metal's p."}, "notes": ["Our DFT code projects the states on free atoms' orbitals, made orthogonal by Löwdin's method, and our own script averages over energy, so counts and shares are approximate.", "A shell's centre is the mean energy of the middle 80% of its filled states, over all its element's atoms, and its marks are the means around their 10% and 90% points. Its count includes its share of the bonds, so a formally empty shell has one too.", "In our tests against measurement (in arXiv:1505.05245 and arXiv:2007.11150), r²SCAN put the d states of Zn and Cd 1.6 to 3.2 eV too high.", "Energies are from the Fermi level, and states are counted down to −12 eV, or −17 for Zn 3d. A shell may have gaps between its marks, so its centre is a mean and needn't be a level. Weight in a distant band can pull a mark far out, and the centre too.", "Densities of states are of both spins, and are converged to about 5%, except beside narrow peaks and in dips. Those at the Fermi level are averaged over about 0.1 eV, so beside a steep edge they take in its tail.", "The rest of the states lies in shells that aren't named, such as most elements' outer s, or in no orbital, as between the atoms. Most metals' empty p shells aren't projected on, so their neighbours' counts and shares take in part of that weight.", "These states are calculated without spin–orbit coupling, which would split Pt 5d."], "structure": {"cell": {"a": 3.871, "c": 11.738}, "sites": [["Pd", "1a", 0, 0, 0], ["Pd", "2e", 0, 0.5, 0.5], ["Pd", "2g", 0, 0, 0.3354], ["Pd", "4i", 0, 0.5, 0.1714], ["Pt", "1c", 0.5, 0.5, 0], ["Zn", "2h", 0.5, 0.5, 0.3355]], "relaxed_in": "r²SCAN", "starting_structure": "a calculated one from the Alexandria database"}, "values": {"filled_shells": {"Pd 4d": {"electrons_per_atom": 9.3, "centre_eV": -2.61, "lower_mark_eV": -4.7, "upper_mark_eV": -0.6}, "Pt 5d": {"electrons_per_atom": 9.0, "centre_eV": -2.75, "lower_mark_eV": -4.9, "upper_mark_eV": -0.4}, "Zn 3d": {"electrons_per_atom": 10.0, "centre_eV": -6.92, "lower_mark_eV": -7.0, "upper_mark_eV": -6.3}}, "states_at_the_fermi_level_per_eV_per_atom": 1.22, "mean_states_per_eV_per_atom_in_ranges_from_the_fermi_level": {"−1.5 to 0 eV": 1.56, "−0.3 to 0 eV": 1.52, "0 to 0.3 eV": 0.78, "0 to 1.5 eV": 0.38}, "shares_at_the_fermi_level_percent": {"Pd 4d": 80, "Pt 5d": 11, "the rest": 9}, "states_at_the_fermi_level_per_eV_per_atom_of_its_element": {"Pd 4d": 1.3, "Pt 5d": 1.66, "Zn 3d": 0.01}}, "ground_state": {"method": "r²SCAN", "program": "our DFT code", "energy_above_hull_meV_per_atom": 23, "magnetic_order": "none"}, "notes_on_the_results": {"notes": ["Within 1.5 eV of the Fermi level the density of states, per eV and atom and averaged over about 0.1 eV, is highest (2.27) at −1.45 eV. Within 1.5 eV of the Fermi level it is lowest (0.21) at the upper end of that range."]}, "run_times": {"this_property": ["Our DFT code, r²SCAN single point with density of states (12 atoms, 243 k-points, 1,734-point k-mesh for the density of states): 20 s on 16 vCPUs (AMD EPYC)."]}}